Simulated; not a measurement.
{"formula": "PtSeO3", "space_group": "P2_1/m", "property": "relaxed structure and formation energy", "method": {"name": "r²SCAN+rVV10", "program": "dft", "known_error": "On layered crystals in our tests, it missed measured formation enthalpies by 0.08 eV per atom and volumes by 1.9% on average. Its competing phases and elements may have used any of our builds. Put on one zero, their energies agreed within 0.13 meV per atom in nine of ten, but about one magnetic run in fifty ended in another state."}, "notes": ["A learned potential took the relaxation's first steps, and DFT finished it. No distortion of lower symmetry was looked for, except any that an order of spins or orbitals brings, so the crystal may be unstable against one.", "The values with spin–orbit coupling rest on a further run, with no atom moved. All the others leave it out.", "The hull is built from a list of measured and predicted phases of these elements, in the same method. Most of those were relaxed by a learned potential and then loosely by DFT, which in a few left the potential's cell as it was.", "In our tests the cohesive energies of 22 transition metals missed by 0.4 eV per atom on average, and a compound carries its elements' errors in proportion.", "A label such as O1 counts that element's sites, in the structure's order.", "The formation energy is relative to fcc Pt, trigonal Se and O₂ molecules.", "In our tests on compounds of Rh, Ir, Pd, Pt or Au with oxygen or a halogen, the gap in r²SCAN+rVV10 was typically 30 to 50% narrower than HSE06's, which may itself be too wide."], "values": {"formation_energy_eV_per_atom": -0.622, "energy_above_hull_meV_per_atom": 79, "cohesive_energy_eV_per_atom": 4.1, "band_gap_eV": 2.0, "gap_is_direct": false, "least_direct_gap_eV": 2.17, "density_g_per_cm3": 7.35, "volume_Å3_per_atom": 14.55, "magnetic_order": "none", "formation_energy_with_spin_orbit_eV_per_atom": -0.615, "band_gap_with_spin_orbit_eV": 1.9, "least_direct_gap_with_spin_orbit_eV": 2.01, "dimensions_of_bonding": 2, "is_polar": false, "nearest_neighbours_Å": {"Se–O": 1.69, "Pt–O": 2.0}, "neighbours": {"Pt": "4 O (2 at 2.00 and 2 at 2.02 Å) [PtO₄ square]", "Se": "3 O (2 at 1.69 and 1 at 1.84 Å) [SeO₃ trigonal pyramid]", "O1": "1 Se at 1.84 Å and 2 Pt at 2.02 Å", "O2": "1 Se at 1.69 Å and 1 Pt at 2.00 Å (Se–O–Pt 127°)"}, "shortest_distances_of_other_pairs_Å": {"Pt–Pt": 3.39}, "lowest_mixture_of_other_formulas": [{"formula": "Pt(SeO3)2", "space_group": "Pa-3", "share_of_atoms": 0.7, "formation_energy_eV_per_atom": -0.757, "structure_is_by_analogy": true}, {"formula": "PtO2", "space_group": "Pnnm", "share_of_atoms": 0.2, "formation_energy_eV_per_atom": -0.671, "structure_is_from": "the Materials Project"}, {"formula": "Pt5Se4", "space_group": "P2_1/c", "share_of_atoms": 0.1, "formation_energy_eV_per_atom": -0.362, "structure_is_from": "the Materials Project"}], "energy_above_that_mixture_meV_per_atom": 79}, "structure": {"cell": {"a": 4.091, "b": 6.773, "c": 5.256, "beta": 88.07}, "sites": [["Pt", "2a", 0, 0, 0], ["Se", "2e", 0.4951, 0.25, 0.6421], ["O", "2e", 0.2632, 0.25, 0.9481], ["O", "4f", 0.2672, 0.551, 0.3053]], "relaxed_in": "r²SCAN+rVV10", "before_relaxation": {"source": "a calculated one from the Alexandria database", "space_group": "P2_1/m", "cell": {"a": 4.184, "b": 6.685, "c": 6.031, "beta": 94.56}, "sites": [["Pt", "2a", 0, 0, 0], ["Se", "2e", 0.457, 0.25, 0.677], ["O", "2e", 0.2618, 0.25, 0.9472], ["O", "4f", 0.3009, 0.5437, 0.277]]}}, "notes_on_the_results": {"notes": ["Through its 4 O, Pt shares corners with 2 Pt (Pt–O–Pt 114°) and 4 Se. Through its 3 O, Se shares corners with 4 Pt.", "The strongest bonds, judged by their lengths, form layers, and the shortest contact between those is Se–O at 2.88 Å.", "Another structure of this formula, one built by analogy with a form of NiSeO₃, in space group Pnma, lies 9 meV per atom above the crystal.", "No moments survive from a start with parallel spins.", "The band gap is indirect, from the zone-boundary point k = (0, 0, 0.5) to a point near k = (0.05, 0.26, −0.12). The least direct gap lies at the zone-boundary point k = (0, 0, 0.5). Here k is in the reciprocal axes of the conventional cell."]}, "run_times": {"relaxation_and_ground_state": ["The learned potential PET-MAD, first guess at the structure, which DFT may not use (10 atoms): 13 s on 4 vCPUs (AMD EPYC).", "r²SCAN+rVV10 single point, 2 runs (10 atoms): 7 s (40 k-points) and 11 s (60 k-points, spin-polarised) on 4 vCPUs (AMD EPYC).", "r²SCAN+rVV10 relaxation, 3 runs (10 atoms): from 6 s (72 k-points, 2 steps) to 15 s (60 k-points, 15 steps) on 16 vCPUs (AMD EPYC), summing to 30 s.", "r²SCAN+rVV10 single point with band energies (10 atoms, 72 k-points, bands at 142 k-points): 8 s on 16 vCPUs (AMD EPYC).", "r²SCAN+rVV10 single point with band energies, 2 runs (10 atoms, 72 k-points): 9 s (bands at 15 k-points) and 13 s (bands at 34 k-points) on 4 vCPUs (AMD EPYC).", "r²SCAN+rVV10+SOC single point with band energies (10 atoms, 40 k-points, bands at 13 k-points): 9 s on 16 vCPUs (AMD EPYC).", "Together these used 16 vCPU-minutes."]}}